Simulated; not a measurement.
{"formula": "MoPt2Ge2Si", "space_group": "Pmc2_1", "property": "band gap", "method": {"name": "HSE06, without phonons or spin–orbit coupling", "program": "dft", "known_error": "In our tests HSE06 closed several narrow gaps, of up to 0.3 eV, and an optical one of 0.75 eV. A zero can also be false where the real crystal has a lower symmetry."}, "structure": {"cell": {"a": 3.584, "b": 9.295, "c": 5.582}, "sites": [["Mo", "2a", 0, 0.1077, 0], ["Pt", "2a", 0, 0.2138, 0.4865], ["Pt", "2b", 0.5, 0.4654, 0.5002], ["Ge", "2a", 0, 0.3754, 0.8389], ["Ge", "2b", 0.5, 0.0637, 0.6745], ["Si", "2b", 0.5, 0.2785, 0.1901]], "relaxed_in": "r²SCAN", "starting_structure": "a calculated one from the Open Quantum Materials Database"}, "values": {"band_gap_eV": 0.0, "band_gap_with_spin_orbit_eV": null}, "ground_state": {"method": "r²SCAN", "program": "dft", "energy_above_hull_meV_per_atom": 8, "band_gap_eV": 0.0, "band_gap_with_spin_orbit_eV": 0.0, "magnetic_order": "none"}, "notes_on_the_results": {"notes": ["HSE06 with spin–orbit coupling wasn't run, since so plain a metal would have no gap with it either."]}, "run_times": {"this_property": ["HSE06 single point with band energies (12 atoms, 96 k-points, bands at 7 k-points): 1.8 min on 16 vCPUs (Intel Xeon)."]}}